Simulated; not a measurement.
{"film": "CoSi2", "face": "CoSi₂(110)", "precursor": "Co(acac)3", "co_reactants": ["SiH3Cl"], "abbreviations": {"Hacac": "acetylacetone (enol), C5H8O2", "acac": "acetylacetonate, C5H7O2"}, "about": "A calculated cycle of thermal atomic layer deposition (ALD), in growth on one face of the film itself, so it says nothing of nucleation on another material. Its values are calculated, and use a measurement only where they say so. The precursor and the process may never have been tried, and volatility wasn't calculated. * marks an adsorbed species, (g) a gas and (s) a solid. Formulas show which atoms are joined, and no multiple bonds.", "caveat": "In rev-vdW-DF2's tests of this slab with Cl, CO and an adatom, a finer k-mesh than the energies' moved an energy of adsorption by up to 0.03 eV (1.8%), a wider cell (where the site was the same) by 0.02 eV (1.3%), and more held layers by 0.03 eV (1.8%), where the percentages are of those energies' mean size.", "series": ["Thermal ALD on CoSi₂(110) with SiH3Cl, in which the metal's precursor changes", "Thermal ALD on CoSi₂(110) from Co(acac)3, in which the co-reactant changes", "Thermal ALD from Co(acac)3 and SiH3Cl, in which the film or its face changes"], "conditions": "Co(acac)3 at 10 Pa for 2 s, then SiH3Cl at 100 Pa for 10 s, each followed by 5 s in vacuum.", "method": {"slab": "The slab was cut from the crystal at rev-vdW-DF2's lattice (a = 5.349 Å), and is 7.6 Å thick, with its lowest 60% of atoms held and Co and Si outermost. In rev-vdW-DF2 its surface energy is 16% above that of the lowest face that was tried, (111), at chemical potentials midway between those of the film's equilibria with its two neighbouring solids.", "dft": "Plane-wave PAW DFT in our DFT code. Each adsorbed fragment and each step was calculated alone on a slab about 11 to 14 Å wide. Learned potentials proposed poses and paths, and rev-vdW-DF2 gave the structures and the adsorbates' harmonic vibrations. r²SCAN+rVV10, optB88-vdW and RPBE are single points on those. optB88-vdW is close kin to rev-vdW-DF2, so their agreement shows little. RPBE has no dispersion, and can leave a molecule unbound on those structures, which acts as a false barrier to its landing, so its kinetics means little for bulky precursors.", "network": "The steps were listed by rule: the loss of each ligand, the scissions of small fragments, chosen transfers of H and of ligands, and the ways to volatile products. A step outside that list may be faster. A metal complex or silane that any of our cycles doses is taken only in the pose in which it lands, even where a step makes it on the face. Some have a form that is lower by 0.2 to about 2 eV, so such a step can be far too slow. A larger ligand breaks down only by the one or two routes that a rough search with the learned potential PET-MAD found easiest, and takes H in one order. That choice matters: for one Ru precursor, adding other cycles' carbon fragments cut the growth 7 to 600 times, and the precursor's own deposition thousands of times.", "rates": "Harmonic transition-state theory, on the adsorbates' own modes less a saddle's lowest, with those under 50 cm⁻¹ raised to that, and ideal gases with their full entropy. There's no tunnelling, and equivalent paths count once. Diffusion and a molecule's landing in its adsorbed state are assumed to have no barrier. An atom joins or leaves a solid, with no barrier, as a bare adatom. On a flat face a lone one usually lies well above the solid, so the last ligand may leave more easily at a real step or island. A metal atom can also do so with one of the face's O, as at a kink, and in a further run with one halogen. Either can give etching, which may or may not be real. Where DFT's layers of a compound film's own elements, or of Al or Zn, gather into islands, atoms also pass straight between those and the solids, which can speed etching as well as growth, though a step's values are a lone adatom's. Other atoms first have to leave theirs.", "simulation": "Our own mean-field rate equations, with 15 sites a nm² and nothing fitted to measurements, ran from the clean face for up to 100 cycles. Residues can go on building up for thousands, so even a growth that isn't marked as still changing may later fall, or stop. By-products never return, one with a metal, Si or B but no C or H leaves no faster than its vapour pressure in that functional allows (where it isn't also a reactant, and the calculated solids and 100 Pa of O2 can make it up; RPBE's is often many powers of ten above the others', and can give false etching), and the face keeps its structure. In a cycle, residues stay on top and block the face, and a solid that their chemical potentials favour is only noted. The precursor was also run by itself, on the steps that all its cycles on this face share, and once more with its metal's carbides, nitrides, oxides and phosphides free to grow and one atomic layer of the film within reach. Any carbon of its own can also become graphite, with no barrier, in a third such run, and in no other. In those three its own O, and its N except on a nitride, are crowded as its other fragments are. No other solid has a surface of its own, so the model can miss the growth of an oxide that ends a real window. The cycles ended sooner only where they repeated exactly, or were very slow to integrate. Any others are marked as still changing if their deposit varied by over 5% plus 0.005 atoms a nm² in the last 30, unless they swing. A swing's mean can depend on the time steps. The metal and each calculated compound of the film's two elements can grow, with no barrier to nucleation or to mixing, though a bare metal atom reaches a compound only through its pure solid, and one atomic layer of the earlier film can react in each cycle, or in the whole of a reactant's run by itself. Many windows rest on that depth. Si or B that nothing takes up stays adsorbed, so its dose limits itself by assumption. Bare foreign adatoms that are under 1e-20 a site name no solid, unless the face also holds islands of them, or bare carbon chains.", "crowding": "A fragment's binding weakens as in DFT's layers of it, or of one with the same two or more atoms other than H, and steeply beyond the densest, which a small cell can make too sharp for a large ligand. Any other, and NH3, is raised by the layer's spreading pressure times its van der Waals footprint, and if it's volatile by at most its binding. Any attraction in DFT's layers is left out, unless single atoms gather into islands. A gas with a calculated vapour pressure counts as volatile above 1e-4 Pa, a sharp switch that can itself start or stop the growth. Only this cycle's own layers lend their curves, so another cycle on this face may crowd the same fragment differently. A molecule that may lie on top of the layer takes almost no room, so one that evaporates slowly can pile up past a layer. A metal complex's saddle is raised as its reactants are, and any other by the mean of its two sides. There are no hydrogen bonds between unlike species, so NH3 and H2O are hindered too much. In 5678 of our rev-vdW-DF2 calculations of a fragment or a saddle in a layer of another, made after this rule was chosen, the mean rise was 0.52 eV, and 0.80 eV by this rule, whose mean error was 0.50 eV (77% of the rises' mean size). 40% of those layers were of O, CO, Cl or F, and 75% on pure metals. A full layer can jam, since a step's products need their whole size in it, which can give a false lack of growth. Growth can be very sensitive to those sizes: making one residue 7% smaller cut one cycle's a hundredfold, and giving fragments that differ only in H their own sizes, in place of one, moved some onsets by over 200 K, in several functionals alike. The model also assumes that H crowds only H, that bare metal atoms crowd only each other, that a co-reactant's own O, N, halogen, Si, B, Al or Zn species crowd only each other (but for O beside a halide or oxide precursor), and that all the rest crowd each other. In DFT's layers those groups do crowd each other. The assumption stands in for a real layer's defects and for reactions on top of it, so the groups' amounts can add up to more than a real face holds. One further run has a single group. Where a layer was calculated in two cells, and its lone fragment binds more strongly in the wider one than in the narrower, that gain is left out, as is any smaller repulsion."}, "checks_against_measurements": ["This model missed our pass mark against published processes (70% of each outcome right, and temperatures within 50 K, better than guessing their median and 75% in order). So did an earlier version, whose cases guided its changes. It ran at its own doses, on flat faces, and is fitted to no case, but wasn't built blind to any. Growth counted, self-limited or not, at any temperature that the paper tried, unless one foreign solid stayed favoured. The figures are rev-vdW-DF2's. Its new cases are too few for a pass. Of 6 processes that grew the metal, it grew it in 3, but all of those are just old cases with one more dose. In 6 that grew an oxide or a nitride, it grew no metal, but nothing else either. For 7 precursors, its temperatures of decomposition were a mean 219 K from the published ones (42% of the absolute temperature; +162 K with its sign), or 120 K (23%; +40 K) if their carbon can become graphite, against 85 K for guessing their median. Many of the published ones are only upper bounds, and one is disputed. On the old cases, which are no test of the changes, it grew the metal in 19 of the 24 that did (RPBE in 4, and rev-vdW-DF2 in 2 if every adsorbate crowds every other), and wrongly in 3 of the 11 that didn't. It was off by 78 K (16%; +58 K) in 18 lowest reported temperatures of growth, against 47 K for guessing, and by 267 K (50%; +255 K) in 8 of decomposition, or 126 K (24%; +37 K) with graphite, against 86 K. Temperatures outside 50 to 650 °C count as those ends, and without graphite 9 of the 15 precursors didn't decompose below 650 °C. Most of the processes that grew the metal burn the ligands of Ru, Rh or Ir, and none confirms the model's growth from a chloride, or of a silicide or an aluminide.", "The model also missed our pass mark on published processes for Co, Cu, Ni, Pt, W and four nitrides, with no silicide or aluminide among them. They were listed beforehand, but the model was then changed after runs on closely related cycles, and a few weren't calculated. In rev-vdW-DF2 it grew the metal in 13 of 15 that did (7 if every adsorbate crowds every other, and 4 in RPBE), though two of those were only a Cu precursor's own decomposition. The count stayed at 13 until more of nitrogen's steps were added, which made it 14, but that came after these results had been seen, so the gain is no test. It grew the metal in just 2 of 12 more that had been set aside as poorer tests. It grew a conducting nitride in 2 of 10 that did, and only from 450 °C. Of 28 that gave an oxide, another nitride or nothing, it wrongly grew the conductor in 11 (4 with that crowding), and nothing in 14. With O₂ or O₃ as the only co-reactant, all 12 processes of Co, Cu, Ni and W really gave oxides, but it gave the metal in 7. It was off by a mean 122 K (23% of the absolute temperature; +89 K with its sign) in 11 lowest reported temperatures of growth, most of all on the nitrides, against 79 K for guessing their median. In 11 temperatures of decomposition, many only bounds and none on Cu or Ni, it was off by 264 K (51%; +264 K), or 135 K (26%; +84 K) with graphite, against 66 K. Those figures count as 650 °C the 2 that didn't grow below that, and the 7 that didn't decompose (1 with graphite).", "Against the tabulated enthalpies of 26 whole reactions of 12 precursors (halides, carbonyls and RuO₄), for each molecule of precursor, the mean absolute error was 1.57 eV (47% of the mean size) in rev-vdW-DF2, 1.59 (47%) in r²SCAN+rVV10, 1.94 (57%) in optB88-vdW and 1.76 (52%) in RPBE. Every one was too far uphill in every method, so the methods' spread doesn't show this error. VASP repeated three of them in all but RPBE, and was a further 0.05 to 0.36 eV uphill (2% to 13% of the error). In rev-vdW-DF2, 93 differences between them of over 0.3 eV (5.1 on average) were 15% off, and 95% had the right sign. So rev-vdW-DF2 missed our pass mark (0.5 eV and 15%). For 3 that burn two precursors' ligands, the mean absolute error was 5.53 eV (8.9% of the mean size) in rev-vdW-DF2, 4.46 (7.1%) in r²SCAN+rVV10, 5.67 (9.1%) in optB88-vdW and 4.88 (7.8%) in RPBE. So rev-vdW-DF2 missed our pass mark (the same).", "Against 15 barriers of small molecules on Ru, Rh, Ir and NiAl, derived from measurements (three are those of functionals that match molecular beams, one of them RPBE), the mean absolute error was 0.41 eV (46% of the mean size) in rev-vdW-DF2, 0.50 (55%) in r²SCAN+rVV10, 0.35 (39%) in optB88-vdW and 0.16 (18%) in RPBE. On average rev-vdW-DF2 put the 7 from the gas 0.56 eV (77%) too low, the 5 splittings on the surface 0.29 eV (31%) too low and the 3 recombinations 0.28 eV (22%) too high. In rev-vdW-DF2, 29 differences between them of over 0.2 eV (0.87 on average) were 58% off, and 86% had the right sign. So rev-vdW-DF2 missed our pass mark (0.2 eV and 25%, with differences under 50% off and 85% right in sign). RPBE met it. Trends between faces are barely tested. No measured case had a halogen, a precursor or a large ligand, or was on Mo or a silicide.", "Against 9 binding energies of H, O and small molecules on Ru, Rh and Ir, derived from measurements, the mean absolute error was 0.33 eV (29% of the mean size) in rev-vdW-DF2, 0.49 (43%) in r²SCAN+rVV10, 0.33 (29%) in optB88-vdW and 0.29 (25%) in RPBE. In rev-vdW-DF2, all of them were too strong. RPBE's error is mostly that of NH₃ and two alkanes, which it binds too weakly or not at all. In rev-vdW-DF2, 7 differences between them of over 0.2 eV (0.61 on average) were 25% off, and 100% had the right sign. So rev-vdW-DF2 missed our pass mark (0.2 eV and 25%, with differences under 50% off and 85% right in sign). Trends between faces are barely tested. No measured case had a halogen, a precursor or a large ligand, or was on Mo or a compound."], "this_network": {"fragments": 101, "steps": {"with a saddle": 135, "with no saddle on their lowest proposed path": 1, "with an estimated top": 4, "dropped, since a fragment of theirs falls apart by itself": 2}, "layers": 17}, "how_steps_are_given": "Each functional's list is the reaction energy and the barrier (electronic, in eV), and log10 of the rate constant per second at 200, 300 and 400 °C. All are for the bare face, and count from reactants that lie apart, so crowding changes them. A rate is the constant times each reactant's coverage, and a landing's is for one site at its dose's pressure. The bonds and the prefactor are rev-vdW-DF2's, and the prefactor goes with the electronic barrier at 300 °C. The lists of fastest steps rank only scissions, chosen transfers and desorption, and not additions or most other reverse steps, which may be faster.", "cycle": {"simulation": "rev-vdW-DF2's at 400 °C", "outcome": "no growth of CoSi2, with solid SiC favoured", "route": "A closed route for one unit of film, which doesn't run at any useful rate. It's pieced together from the commonest steps in any of that simulation's cycles, with a preference for taking up a co-reactant and for ordinary by-products.", "net": {"reaction": "Co(acac)3(g) + 4 SiH3Cl(g) → CoSi2(s) + 3 CH3CCH(g) + 2 SiCl2(g) + 6 CO(g) + 21/2 H2(g)", "electronic energy, and free energy at 200, 300 and 400 °C with each gas at 1 bar, in eV": {"rev-vdW-DF2": [15.88, 2.61, 0.25, -2.11], "r²SCAN+rVV10": [18.37, 5.1, 2.74, 0.38], "optB88-vdW": [15.96, 2.69, 0.33, -2.03], "RPBE": [13.38, 0.11, -2.25, -4.61]}, "agreement": "The functionals disagree on the sign at 300 °C, where they differ by up to 4.99 eV, or 358% of its mean size.", "by_other_methods": {"about": "Enthalpy at 298 K, partly from measurement. The gases and the solid's free atoms are in each method, in Gaussians, with rev-vdW-DF2's vibrations. The atoms condense by their elements' measured enthalpies of sublimation (CRC Handbook, 2000), and a compound forms from its elements in rev-vdW-DF2. It has no spin–orbit coupling, whose lowering of a heavy atom would put deposition further downhill. No rate or simulation uses it. Against the tabulated enthalpies of 12 reductions of gaseous halides and oxides by H₂, the mean absolute error was 0.46 eV (20% of the mean size) in ωB97M-V, 0.55 (23%) in ωB97M(2) and 0.35 (15%) in CCSD(T). So ωB97M-V missed our pass mark (0.5 eV and 15%). On the 26 reactions by which the slabs' methods were checked, the mean absolute error was 0.72 eV (21% of the mean size) in ωB97M-V, 0.85 (25%) in ωB97M(2) and 0.32 (9.4%) in CCSD(T). On the 3 that burn ligands, the mean absolute error was 1.68 eV (2.7% of the mean size) in ωB97M-V, 1.68 (2.7%) in ωB97M(2) and 0.32 (2.1%) in CCSD(T) (on the 1 that gave a value). No scored case had Rh or Ir. The double hybrid ωB97M(2) can break down on Ni and Co complexes: it gives 4.0 eV for Ni(CO)4 → Ni + 4 CO, over twice CCSD(T)'s 1.9. No scored case had Co.", "enthalpy_at_25_°C_eV": {"ωB97M-V": 12.19, "ωB97M(2)": 12.9}}}, "doses": [{"dose": "Co(acac)3", "sum": "Co(acac)3(g) + 3 C2* + 2 Si* → CoSi2(s) + 3 CH3CCH(g) + 3 CH2CCC* + 3/2 H2(g) + 6 O*", "steps": [{"step": "Co(acac)3(g) → Co(acac)3*", "rev-vdW-DF2": [-1.95, 0.0, 3.6, 3.6, 3.6], "r²SCAN+rVV10": [-2.53, 0.0, 3.6, 3.6, 3.6], "optB88-vdW": [-2.01, 0.0, 3.6, 3.6, 3.6], "RPBE": [1.55, 1.55, -22.6, -19.7, -17.7]}, {"step": "Co(acac)3* → Co(acac)2* + acac*", "note": "Its top is the highest of several saddles.", "rev-vdW-DF2": [-2.16, 0.74, 6.7, 8.0, 9.0], "r²SCAN+rVV10": [-2.03, 0.64, 7.8, 8.9, 9.7], "optB88-vdW": [-2.11, 0.67, 7.5, 8.7, 9.6], "RPBE": [-1.95, 0.45, 9.8, 10.6, 11.2], "bonds_at_the_saddle": "Co–O 3.01 Å", "log10_prefactor": 14.6}, {"step": "Co(acac)2* → Co(acac)* + acac*", "rev-vdW-DF2": [-1.63, 0.94, 3.5, 5.3, 6.5], "r²SCAN+rVV10": [-1.48, 0.51, 8.1, 9.1, 9.7], "optB88-vdW": [-1.41, 0.9, 4.0, 5.6, 6.8], "RPBE": [-1.59, 0.23, 11.1, 11.5, 11.8], "bonds_at_the_saddle": "Co–O 2.28 Å", "log10_prefactor": 13.6}, {"step": "Co(acac)* → Co* + acac*", "rev-vdW-DF2": [-0.72, 0.66, 5.2, 6.5, 7.3], "r²SCAN+rVV10": [-0.77, 0.72, 4.6, 5.9, 6.9], "optB88-vdW": [-0.75, 0.59, 6.0, 7.1, 7.9], "RPBE": [-0.8, 0.62, 5.7, 6.8, 7.7], "bonds_at_the_saddle": "Co–C 2.84 Å", "log10_prefactor": 12.3}, {"step": "acac* → CH3C(CH)O* + CH3CO*", "times": "3", "rev-vdW-DF2": [-0.03, 0.61, 7.5, 8.6, 9.4], "r²SCAN+rVV10": [-0.15, 0.64, 7.2, 8.3, 9.1], "optB88-vdW": [-0.02, 0.61, 7.6, 8.6, 9.4], "RPBE": [-0.21, 0.52, 8.5, 9.4, 10.1], "bonds_at_the_saddle": "C–C 2.16 Å", "log10_prefactor": 14.0}, {"step": "CH3C(CH)O* → CH3CCH* + O*", "times": "3", "rev-vdW-DF2": [-1.07, 0.48, 8.0, 8.8, 9.4], "r²SCAN+rVV10": [-1.17, 0.48, 8.0, 8.8, 9.4], "optB88-vdW": [-1.11, 0.51, 7.7, 8.6, 9.2], "RPBE": [-1.02, 0.59, 6.8, 7.9, 8.6], "bonds_at_the_saddle": "C–O 1.74 Å", "log10_prefactor": 13.1}, {"step": "CH3CCH* → CH3CCH(g)", "times": "3", "rev-vdW-DF2": [2.52, 2.52, -8.2, -3.6, -0.5], "r²SCAN+rVV10": [2.87, 2.87, -11.9, -6.7, -3.1], "optB88-vdW": [2.44, 2.44, -7.3, -2.9, 0.1], "RPBE": [1.69, 1.69, 0.7, 3.6, 5.7], "log10_prefactor": 18.5}, {"step": "CH3CO* → CH3C* + O*", "times": "3", "rev-vdW-DF2": [-1.15, 0.56, 7.1, 8.0, 8.7], "r²SCAN+rVV10": [-1.34, 0.64, 6.2, 7.3, 8.1], "optB88-vdW": [-1.16, 0.57, 7.0, 7.9, 8.6], "RPBE": [-1.11, 0.69, 5.6, 6.8, 7.7], "bonds_at_the_saddle": "C–O 1.73 Å", "log10_prefactor": 12.9}, {"step": "CH3C* → CH2C* + H*", "times": "3", "rev-vdW-DF2": [0.58, 0.98, 2.9, 4.5, 5.6], "r²SCAN+rVV10": [0.66, 0.99, 2.7, 4.4, 5.5], "optB88-vdW": [0.48, 1.04, 2.2, 3.9, 5.2], "RPBE": [0.72, 1.1, 1.6, 3.4, 4.7], "bonds_at_the_saddle": "C–H 1.73 Å", "log10_prefactor": 13.1}, {"step": "CH2C* + C2* → CH2CCC*", "times": "3", "rev-vdW-DF2": [-0.79, 0.88, 4.3, 5.9, 7.1], "r²SCAN+rVV10": [-0.79, 0.91, 4.0, 5.7, 6.8], "optB88-vdW": [-0.6, 1.0, 3.1, 4.9, 6.2], "RPBE": [-0.72, 0.92, 3.9, 5.6, 6.7], "bonds_at_the_saddle": "C–C 2.31 Å", "log10_prefactor": 13.7}, {"step": "2 H* → H2*", "times": "3/2", "rev-vdW-DF2": [0.13, 0.34, 10.7, 11.4, 11.8], "r²SCAN+rVV10": [0.29, 0.49, 9.2, 10.1, 10.7], "optB88-vdW": [0.09, 0.34, 10.7, 11.4, 11.8], "RPBE": [0.07, 0.31, 11.1, 11.7, 12.1], "bonds_at_the_saddle": "H–H 1.38 Å", "log10_prefactor": 14.4}, {"step": "H2* → H2(g)", "times": "3/2", "rev-vdW-DF2": [0.39, 0.39, 11.3, 11.8, 12.2], "r²SCAN+rVV10": [0.52, 0.52, 9.9, 10.7, 11.2], "optB88-vdW": [0.36, 0.36, 11.6, 12.1, 12.4], "RPBE": [0.22, 0.22, 13.0, 13.1, 13.1], "log10_prefactor": 15.3}, {"step": "Co* → Co(s)", "reaction_energy_eV": {"rev-vdW-DF2": 1.18, "r²SCAN+rVV10": 1.08, "optB88-vdW": 1.07, "RPBE": 1.26}}, {"step": "Co(s) + Si* → CoSi(s)", "reaction_energy_eV": {"rev-vdW-DF2": -1.18, "r²SCAN+rVV10": -0.94, "optB88-vdW": -1.02, "RPBE": -1.03}}, {"step": "CoSi(s) + Si* → CoSi2(s)", "reaction_energy_eV": {"rev-vdW-DF2": -0.18, "r²SCAN+rVV10": -0.16, "optB88-vdW": -0.19, "RPBE": -0.08}}]}, {"dose": "SiH3Cl", "sum": "3 CH2CCC* + 4 SiH3Cl(g) + 6 O* → 2 SiCl2(g) + 6 CO(g) + 9 H2(g) + 3 C2* + 2 Si*", "steps": [{"step": "CH2CCC* → CH2C* + C2*", "times": "3", "rev-vdW-DF2": [0.79, 1.68, -3.9, -0.9, 1.3], "r²SCAN+rVV10": [0.79, 1.7, -4.2, -1.1, 1.1], "optB88-vdW": [0.6, 1.6, -3.0, -0.2, 1.9], "RPBE": [0.72, 1.64, -3.5, -0.6, 1.5], "bonds_at_the_saddle": "C–C 2.31 Å", "log10_prefactor": 13.9}, {"step": "SiH3Cl(g) → SiH3Cl*", "times": "4", "rev-vdW-DF2": [-0.44, 0.0, 5.0, 5.0, 4.9], "r²SCAN+rVV10": [-0.51, 0.0, 5.0, 5.0, 4.9], "optB88-vdW": [-0.49, 0.0, 5.0, 5.0, 4.9], "RPBE": [0.16, 0.16, 0.3, 0.9, 1.3]}, {"step": "SiH3Cl* → SiH2Cl* + H*, with no saddle by assumption", "times": "4", "note": "Many starts of SiH3Cl* fell apart as they relaxed on the learned potential PET-MAD, so the simulation lets it split and rejoin with no saddle, beside any path that has one. DFT didn't test that.", "reaction_energy_eV": {"rev-vdW-DF2": -0.92, "r²SCAN+rVV10": -1.23, "optB88-vdW": -0.77, "RPBE": -0.81}}, {"step": "SiH2Cl* → SiHCl* + H*", "times": "4", "rev-vdW-DF2": [0.05, 0.11, 12.4, 12.6, 12.7], "r²SCAN+rVV10": [0.01, 0.17, 11.8, 12.1, 12.3], "optB88-vdW": [0.07, 0.11, 12.4, 12.6, 12.7], "RPBE": [0.03, 0.05, 13.0, 13.1, 13.1], "bonds_at_the_saddle": "Si–H 2.24 Å", "log10_prefactor": 13.6}, {"step": "SiHCl* → SiCl* + H*", "times": "4", "rev-vdW-DF2": [-0.46, 0.03, 13.0, 13.0, 13.0], "r²SCAN+rVV10": [-0.69, 0.0, 13.0, 13.1, 13.1], "optB88-vdW": [-0.3, 0.14, 11.8, 12.0, 12.2], "RPBE": [-0.51, 0.0, 13.0, 13.1, 13.1], "bonds_at_the_saddle": "Si–H 2.16 Å", "log10_prefactor": 13.3}, {"step": "CH2C* → CHC* + H*", "times": "3", "rev-vdW-DF2": [0.41, 1.16, 2.1, 4.0, 5.4], "r²SCAN+rVV10": [0.14, 0.96, 4.3, 5.8, 6.9], "optB88-vdW": [0.56, 1.36, 0.0, 2.3, 3.9], "RPBE": [0.53, 1.21, 1.6, 3.6, 5.1], "bonds_at_the_saddle": "C–H 1.55 Å", "log10_prefactor": 14.3}, {"step": "SiCl* → Cl* + Si*", "times": "2", "rev-vdW-DF2": [0.43, 0.95, 2.8, 4.5, 5.8], "r²SCAN+rVV10": [0.47, 1.23, -0.3, 2.0, 3.6], "optB88-vdW": [0.31, 0.86, 3.8, 5.4, 6.5], "RPBE": [0.6, 1.21, 0.0, 2.2, 3.8], "bonds_at_the_saddle": "Si–Cl 2.77 Å", "log10_prefactor": 12.9}, {"step": "SiCl* + Cl* → SiCl2*", "times": "2", "rev-vdW-DF2": [0.48, 0.82, 4.3, 5.8, 6.9], "r²SCAN+rVV10": [0.7, 1.01, 2.3, 4.2, 5.5], "optB88-vdW": [0.32, 0.79, 4.6, 6.1, 7.1], "RPBE": [0.48, 0.82, 4.3, 5.8, 6.9], "bonds_at_the_saddle": "Si–Cl 2.61 Å", "log10_prefactor": 13.1}, {"step": "SiCl2* → SiCl2(g)", "times": "2", "rev-vdW-DF2": [2.17, 2.17, -5.4, -1.6, 1.0], "r²SCAN+rVV10": [2.61, 2.61, -10.1, -5.4, -2.2], "optB88-vdW": [2.15, 2.15, -5.2, -1.4, 1.2], "RPBE": [1.51, 1.51, 1.6, 4.2, 6.0], "log10_prefactor": 17.5}, {"step": "CHC* → C2* + H*", "times": "3", "rev-vdW-DF2": [0.43, 1.29, 0.8, 3.1, 4.6], "r²SCAN+rVV10": [0.31, 1.4, -0.4, 2.0, 3.7], "optB88-vdW": [0.41, 1.31, 0.6, 2.9, 4.5], "RPBE": [0.49, 1.3, 0.7, 2.9, 4.5], "bonds_at_the_saddle": "C–H 1.61 Å", "log10_prefactor": 14.4}, {"step": "C2* → 2 C*", "times": "3", "rev-vdW-DF2": [0.64, 1.59, -3.5, -0.6, 1.4], "r²SCAN+rVV10": [0.49, 1.84, -6.2, -2.8, -0.5], "optB88-vdW": [0.66, 1.55, -3.1, -0.3, 1.7], "RPBE": [0.55, 1.69, -4.5, -1.5, 0.7], "bonds_at_the_saddle": "C–C 2.17 Å", "log10_prefactor": 13.3}, {"step": "C* + O* → CO*", "times": "6", "rev-vdW-DF2": [0.12, 2.18, -9.8, -5.7, -2.9], "r²SCAN+rVV10": [0.36, 2.5, -13.1, -8.5, -5.3], "optB88-vdW": [0.15, 2.21, -10.1, -6.0, -3.1], "RPBE": [-0.16, 2.23, -10.2, -6.1, -3.2], "bonds_at_the_saddle": "C–O 1.78 Å", "log10_prefactor": 13.5}, {"step": "CO* → CO(g)", "times": "6", "rev-vdW-DF2": [1.72, 1.72, -1.8, 1.2, 3.3], "r²SCAN+rVV10": [1.85, 1.85, -3.2, 0.1, 2.4], "optB88-vdW": [1.71, 1.71, -1.7, 1.3, 3.4], "RPBE": [1.39, 1.39, 1.7, 4.1, 5.8], "log10_prefactor": 16.3}, {"step": "2 H* → H2*", "times": "9", "values": "as above"}, {"step": "H2* → H2(g)", "times": "9", "values": "as above"}]}]}, "competing_reactions": {"fastest_steps_of_each_reactant_and_ligand": {"Co(acac)3*": [{"step": "Co(acac)3* → Co(acac)2* + acac*", "values": "as above"}, {"step": "Co(acac)3* → Co(CH3C(O)CC(CH3)O)(acac)2* + H*", "rev-vdW-DF2": [-1.05, 0.71, 6.9, 8.0, 8.8], "r²SCAN+rVV10": [-1.36, 0.66, 7.4, 8.4, 9.2], "optB88-vdW": [-1.01, 0.81, 5.8, 7.1, 8.0], "RPBE": [-0.85, 0.96, 4.2, 5.8, 6.9], "bonds_at_the_saddle": "C–H 1.66 Å", "log10_prefactor": 14.3}, {"step": "Co(acac)3* → Co(acac)3(g)", "rev-vdW-DF2": [1.95, 1.95, 2.0, 5.7, 8.2], "r²SCAN+rVV10": [2.53, 2.53, -4.2, 0.5, 3.8], "optB88-vdW": [2.01, 2.01, 1.4, 5.2, 7.8], "RPBE": [-1.55, 0.0, 13.0, 13.1, 13.1], "log10_prefactor": 22.8}], "SiH3Cl*": [{"step": "SiH3Cl* → SiH3Cl(g)", "rev-vdW-DF2": [0.44, 0.44, 11.3, 11.9, 12.3], "r²SCAN+rVV10": [0.51, 0.51, 10.5, 11.3, 11.7], "optB88-vdW": [0.49, 0.49, 10.8, 11.5, 11.9], "RPBE": [-0.16, 0.0, 13.0, 13.1, 13.1], "log10_prefactor": 15.7}, {"step": "SiH3Cl* → SiH2Cl* + H*", "rev-vdW-DF2": [-0.92, 0.06, 11.6, 11.6, 11.7], "r²SCAN+rVV10": [-1.23, 0.08, 11.4, 11.5, 11.5], "optB88-vdW": [-0.77, 0.05, 11.7, 11.7, 11.8], "RPBE": [-0.81, 0.05, 11.7, 11.7, 11.8], "bonds_at_the_saddle": "Si–H 1.51 Å", "log10_prefactor": 12.2}, {"step": "SiH3Cl* → SiH3* + Cl*", "rev-vdW-DF2": [-0.94, 0.48, 7.8, 8.7, 9.3], "r²SCAN+rVV10": [-1.18, 0.43, 8.3, 9.1, 9.6], "optB88-vdW": [-0.81, 0.56, 7.0, 8.0, 8.7], "RPBE": [-0.76, 0.65, 6.0, 7.2, 8.0], "bonds_at_the_saddle": "Si–Cl 2.19 Å", "log10_prefactor": 12.9}], "acac*": [{"step": "acac* → CH3C(O)CC(CH3)O* + H*", "rev-vdW-DF2": [0.21, 0.66, 8.1, 9.1, 9.8], "r²SCAN+rVV10": [0.15, 0.7, 7.6, 8.6, 9.4], "optB88-vdW": [0.2, 0.67, 7.9, 8.9, 9.7], "RPBE": [0.23, 0.73, 7.3, 8.4, 9.2], "bonds_at_the_saddle": "C–H 1.88 Å", "log10_prefactor": 14.8}, {"step": "acac* → CH3C(CH)O* + CH3CO*", "values": "as above"}, {"step": "acac* → CH3CCHC(CH3)O* + O*", "rev-vdW-DF2": [-1.22, 0.56, 7.6, 8.5, 9.2], "r²SCAN+rVV10": [-1.37, 0.56, 7.5, 8.5, 9.2], "optB88-vdW": [-1.24, 0.59, 7.2, 8.2, 8.9], "RPBE": [-1.21, 0.67, 6.4, 7.5, 8.4], "bonds_at_the_saddle": "C–O 1.78 Å", "log10_prefactor": 13.4}]}, "the_precursor_alone": {"about": "One dose and purge of the precursor on the clean face at 400 °C, in rev-vdW-DF2's simulation.", "gases_given_off_less_taken_up_per_nm2": {"H2(g)": 4.2, "Co(acac)3(g)": -0.63, "CH3CCH(g)": 0.18, "C2H2(g)": 0.028}, "left_on_each_nm2": {"Si*": 7.4, "Co*": 3.8, "O*": 3.8, "CH2CCC*": 0.91, "CH2CCCCH*": 0.75, "C2*": 0.74}, "one_of_its_routes": "Co(acac)3(g) → Co* + 3 CH2CCCCH* + 6 H2(g) + 6 O*", "steps": [{"step": "Co(acac)3(g) → Co(acac)3*", "values": "as above"}, {"step": "Co(acac)3* → Co(acac)2* + acac*", "values": "as above"}, {"step": "Co(acac)2* → Co(acac)* + acac*", "values": "as above"}, {"step": "Co(acac)* → Co(CH3C(O)CC(CH3)O)* + H*", "note": "Its top is the highest of several saddles.", "rev-vdW-DF2": [-0.03, 0.65, 6.7, 7.8, 8.6], "r²SCAN+rVV10": [-0.09, 0.73, 5.8, 7.1, 8.0], "optB88-vdW": [0.02, 0.7, 6.1, 7.4, 8.2], "RPBE": [-0.14, 0.53, 8.0, 8.9, 9.6], "bonds_at_the_saddle": "C–H 1.11 Å", "log10_prefactor": 13.5}, {"step": "Co(CH3C(O)CC(CH3)O)* → Co* + CH3C(O)CC(CH3)O*", "rev-vdW-DF2": [-0.48, 0.37, 8.7, 9.4, 9.9], "r²SCAN+rVV10": [-0.53, 0.36, 8.7, 9.4, 9.9], "optB88-vdW": [-0.57, 0.3, 9.3, 9.9, 10.3], "RPBE": [-0.43, 0.15, 10.9, 11.2, 11.5], "bonds_at_the_saddle": "Co–C 2.70 Å", "log10_prefactor": 12.6}, {"step": "acac* → CH3C(O)CC(CH3)O* + H*", "times": "2", "values": "as above"}, {"step": "CH3C(O)CC(CH3)O* → CH3CCC(CH3)O* + O*", "times": "3", "rev-vdW-DF2": [-0.99, 0.58, 7.4, 8.4, 9.2], "r²SCAN+rVV10": [-1.04, 0.54, 7.8, 8.8, 9.5], "optB88-vdW": [-1.01, 0.68, 6.2, 7.5, 8.4], "RPBE": [-1.11, 0.47, 8.6, 9.4, 10.0], "bonds_at_the_saddle": "C–O 1.72 Å", "log10_prefactor": 13.5}, {"step": "CH3CCC(CH3)O* → CH3CCCCH3* + O*", "times": "3", "rev-vdW-DF2": [-0.79, 0.74, 4.8, 6.1, 7.0], "r²SCAN+rVV10": [-0.84, 0.65, 5.8, 6.9, 7.6], "optB88-vdW": [-0.82, 0.85, 3.7, 5.2, 6.2], "RPBE": [-0.79, 1.11, 0.9, 2.8, 4.2], "bonds_at_the_saddle": "C–O 1.54 Å", "log10_prefactor": 12.6}, {"step": "CH3CCCCH3* → CH3CCCCH2* + H*", "times": "3", "rev-vdW-DF2": [0.08, 0.54, 7.4, 8.2, 8.7], "r²SCAN+rVV10": [-0.12, 0.38, 9.2, 9.6, 10.0], "optB88-vdW": [0.07, 0.65, 6.2, 7.2, 7.9], "RPBE": [0.29, 0.95, 3.1, 4.6, 5.7], "bonds_at_the_saddle": "C–H 1.56 Å", "log10_prefactor": 12.9}, {"step": "CH3CCCCH2* → CH2CCCCH2* + H*", "times": "3", "rev-vdW-DF2": [0.37, 0.73, 6.2, 7.3, 8.0], "r²SCAN+rVV10": [0.3, 0.74, 6.0, 7.2, 8.0], "optB88-vdW": [0.51, 0.88, 4.5, 5.9, 6.9], "RPBE": [0.69, 1.02, 3.0, 4.7, 5.9], "bonds_at_the_saddle": "C–H 1.72 Å", "log10_prefactor": 13.6}, {"step": "CH2CCCCH2* → CH2CCCCH* + H*", "times": "3", "rev-vdW-DF2": [0.18, 0.6, 7.4, 8.4, 9.0], "r²SCAN+rVV10": [0.01, 0.55, 8.0, 8.8, 9.4], "optB88-vdW": [0.26, 0.67, 6.7, 7.8, 8.6], "RPBE": [0.29, 0.75, 5.9, 7.1, 8.0], "bonds_at_the_saddle": "C–H 1.73 Å", "log10_prefactor": 13.7}, {"step": "2 H* → H2*", "times": "6", "values": "as above"}, {"step": "H2* → H2(g)", "times": "6", "values": "as above"}]}, "by_thermodynamics": {"about": "Each reactant's most favourable overall reaction by itself or with the film, whatever its rate, among the calculated solids and this network's gases, by rev-vdW-DF2's free energy at 300 °C.", "Co(acac)3": {"reaction": "19 CoSi2(s) + Co(acac)3(g) → 20 CoSi(s) + 3 SiO2(s) + 15 SiC(s) + 21/2 H2(g)", "electronic energy, and free energy at 200, 300 and 400 °C with each gas at 1 bar, in eV": {"rev-vdW-DF2": [-18.34, -24.27, -25.04, -25.79], "r²SCAN+rVV10": [-18.77, -24.7, -25.47, -26.23], "optB88-vdW": [-19.28, -25.2, -25.98, -26.73], "RPBE": [-12.82, -18.75, -19.52, -20.28]}, "agreement": "The functionals agree on the sign at 300 °C, where they differ by up to 6.46 eV, or 27% of its mean size."}, "SiH3Cl": {"reaction": "SiH3Cl(g) → 3/4 Si(s) + 1/4 SiCl4(g) + 3/2 H2(g)", "electronic energy, and free energy at 200, 300 and 400 °C with each gas at 1 bar, in eV": {"rev-vdW-DF2": [-0.21, -0.53, -0.59, -0.65], "r²SCAN+rVV10": [-0.18, -0.5, -0.56, -0.62], "optB88-vdW": [-0.17, -0.5, -0.56, -0.62], "RPBE": [-0.01, -0.33, -0.39, -0.45]}, "agreement": "The functionals agree on the sign at 300 °C, where they differ by up to 0.20 eV, or 38% of its mean size."}}, "decomposition_in_the_gas": {"method": "Single points in Gaussian bases in our DFT code, on PBE0-D3(BJ) structures, for the single steps that a search with the learned potential OrbMol-v2 found likeliest. Saddles have transition-state theory's rates, and bonds that break without one a ceiling, from rejoining at every collision. The rates are for 10 Pa of the vapour in 100 Pa of N2, and are forward ones alone, so less is lost where the products rejoin. Surfaces, chains and routes of several steps aren't counted, and can be far faster. Against 5 measured rates of silanes' and aluminium alkyls' eliminations at high pressure, the rates were off by a mean factor of 18.1 in ωB97M-V, 19.8 in PBE0-D3(BJ) and 86.0 in r²SCAN-D4. As free-energy barriers, in ωB97M-V, 8 differences between them of over 0.2 eV (0.68 on average) were 29% off, and 100% had the right sign. So ωB97M-V missed our pass mark (tenfold, with differences under 50% off and 85% right in sign). No transition metal's rate was checked, nor the slowing at low pressure. These rates aren't in the simulation.", "Co(acac)3": {"fastest_at_400_°C": "Co(acac)3 → Co(acac)2 + acac", "doubts": ["Some of these results are doubtful; see the notes after them."], "log10 of a ceiling on the calculated channels' forward rate per second at 200, 300 and 400 °C": {"ωB97M-V": [3.7, 6.5, 6.8], "PBE0-D3(BJ)": [6.1, 6.8, 6.8], "r²SCAN-D4": [-4.1, 0.7, 4.1], "ωB97M(2)": [-4.9, 0.1, 3.5]}, "notes_on_the_results": {"doubts": ["The fastest channel, Co(acac)3 → Co(acac)2 + acac, needs a change of spin, so its real rate may be lower by many powers of ten."]}}, "SiH3Cl": {"fastest_at_400_°C": "SiH3Cl → SiHCl + H2", "log10 of the calculated channels' forward rate per second at 200, 300 and 400 °C": {"ωB97M-V": [-16.1, -11.2, -7.7], "PBE0-D3(BJ)": [-14.9, -10.2, -6.9], "r²SCAN-D4": [-14.4, -9.8, -6.6], "ωB97M(2)": [-17.2, -12.1, -8.5], "CCSD(T)": [-16.5, -11.5, -8.0]}}}}, "simulated_growth": {"about": "Simulated every 25 °C. Growth is the metal's atoms a nm² in the last cycle, and counts from 0.15. It's unlimited, as in chemical vapour deposition, if it's over 30 or if a dose of the precursor by itself still deposits over a quarter as much after 200 to 1,900 s of it, on the shared steps, which lack any traps or routes that this cycle's add. That deposit may then still be changing, by tenfold or more. What one reactant deposits otherwise is named at about that share, and etching is a net loss of the metal. Such rates assume an endless supply of gas. Self-limited growth needn't be saturated, since the cycle may clear the residues that stop a reactant by itself. A window is where growth is self-limited, the metal's share of the deposit is within 9 at.% of the film's, the precursor doesn't go on depositing with its residues, and no foreign solid is named. One is named only if it's favoured at the end of every dose (in unlimited growth, of the precursor's), among the elements and the incomplete set of compounds, nearly all binary, that were calculated. The face also has to hold over one atom a nm² of each of its foreign elements, even if only in whole ligands, so a solid may be favoured within a window too. Of several, the one that gains most for each of its atoms is named, though another may be more stable. All four functionals put every checked deposition from a halide, a carbonyl or RuO4 too far uphill, by about half of its enthalpy's mean size, so a lack of growth, or etching, may be false even where they agree.", "doubt": "The precursor's carbon has no sink in the model's main runs, so any that stays shuts the face, and limits the growth by assumption. A lack of deposition by the precursor alone, or a window's upper end, is therefore no sign that it's stable. In the other limit, if its carbon can also become graphite with no barrier, which may be too easy, the precursor alone still stops up to 650 °C in rev-vdW-DF2. Other residues, or fragments that don't reach bare C, can still shut the face, so that is no sign of stability either. Near or below the simulated amounts of SiCl*, DFT's layers rebuild the face or react, so their saturation is unsure, and a real face may go on reacting.", "rev-vdW-DF2": {"outcomes": {"50 to 75 °C": "no growth of CoSi2, with solid SiC favoured", "100 °C": "no growth of CoSi2, with solid C favoured", "125 to 650 °C": "no growth of CoSi2, with solid SiC favoured"}, "°C": [100, 150, 200, 250, 300, 350, 400], "Co in a cycle": [0, 0, 0, 0, 0, 0, 0], "Si in a cycle": [0, 0, 0, 0, 0, 0, 0], "Co from the precursor alone, with no sink for its carbon": [0, 0, 0, 0, 0, 0, 0], "Co from the precursor alone, if its residues can form solids, and its carbon graphite, with no barrier": [0, 0, 0, 0, 0, 0.021, 0], "still_changing_in_the_last_cycle": "100 °C", "C left in broken ligands by its first dose": [13, 13, 12, 9.8, 9.7, 9.4, 8.9], "at_400_°C_where_the_cycles_give_no_growth": {"left_on_each_nm2": {"Si*": 16, "O*": 3.8, "C2*": 1.7, "CH2CCC*": 1.3}, "most_limiting_step": "Co(acac)3* → Co(acac)2* + acac*, in the dose and purge of Co(acac)3. Its barrier on the bare face is 0.74 eV. Made ten times faster both ways, it raises the growth a few cycles later from 2.8e-08 to 1.9e-07, the most of 48 tried that pile up no residue. Over the last 20 of 200 more cycles the mean growth is 1.1e-07 with that haste, and 1.6e-08 without."}}, "r²SCAN+rVV10": {"outcomes": {"50 °C": "no growth of CoSi2, with solid SiC favoured", "75 to 200 °C": "no growth of CoSi2, with solid C favoured", "225 to 650 °C": "no growth of CoSi2, with solid SiC favoured"}, "°C": [100, 150, 200, 250, 300, 350, 400], "Co in a cycle": [0, 0, 0, 0, 0, 0, 0], "Si in a cycle": [0, 0, 0, 0, 0, 0, 0], "Co from the precursor alone, with no sink for its carbon": [0, 0, 0, 0, 0, 0, 0], "Co from the precursor alone, if its residues can form solids, and its carbon graphite, with no barrier": [0, 0, 0, 0, 0, 0.006, 0], "C left in broken ligands by its first dose": [12, 11, 10, 9.9, 9.8, 9.6, 9.2], "at_400_°C_where_the_cycles_give_no_growth": {"left_on_each_nm2": {"Si*": 16, "O*": 4.0, "C2*": 1.7, "CH2CCC*": 1.3}, "most_limiting_step": "Co(acac)3* → Co(CH3C(O)CC(CH3)O)(acac)2* + H*, in the dose and purge of Co(acac)3. Its barrier on the bare face is 0.66 eV. Made ten times faster both ways, it raises the growth a few cycles later from 1.4e-08 to 1.4e-07, the most of 44 tried that pile up no residue. Over the last 20 of 200 more cycles the mean growth is 1.3e-07 with that haste, and 1.3e-08 without."}}, "optB88-vdW": {"outcomes": {"50 °C": "no growth of CoSi2, with solid SiC favoured", "75 °C": "no growth of CoSi2, with solid C favoured", "100 to 650 °C": "no growth of CoSi2, with solid SiC favoured"}, "°C": [100, 150, 200, 250, 300, 350, 400], "Co in a cycle": [0, 0, 0, 0, 0, 0, 0], "Si in a cycle": [0, 0, 0, 0, 0, 0, 0], "Co from the precursor alone, with no sink for its carbon": [0, 0, 0, 0, 0, 0, 0], "Co from the precursor alone, if its residues can form solids, and its carbon graphite, with no barrier": [0, 0, 0, 0, 0.0082, 0, 0], "C left in broken ligands by its first dose": [13, 12, 9.7, 9.4, 9.0, 8.8, 8.6], "at_400_°C_where_the_cycles_give_no_growth": {"left_on_each_nm2": {"Si*": 15, "O*": 4.4, "CH2CCC*": 1.5, "C2*": 1.2}, "most_limiting_step": "None was confirmed. Making Co(acac)3* → Co(acac)2* + acac* ten times faster both ways raises the growth a few cycles later from 3.4e-08 to 3.3e-07, the most of 47 tried that pile up no residue, but that gain fades. Over the last 20 of 200 more cycles the mean growth is 2.5e-09 with that haste, and 7e-10 without. No other step was followed so long."}}, "RPBE": {"outcomes": {"50 to 650 °C": "no growth of CoSi2"}, "°C": [100, 150, 200, 250, 300, 350, 400], "Co in a cycle": [0, 0, 0, 0, 0, 0, 0], "Si in a cycle": [0.0077, 0.0078, 0, 0, 0, 0, 0], "Co from the precursor alone, with no sink for its carbon": [0, 0, 0, 0, 0, 0, "etches all within reach"], "Co from the precursor alone, if its residues can form solids, and its carbon graphite, with no barrier": [0, 0, 0, 0, 0, 0, 0], "still_changing_in_the_last_cycle": "100 and 150 °C", "C left in broken ligands by its first dose": [0, 0, 0, 0, 0, 0, 0], "at_400_°C_where_the_cycles_give_no_growth": {"left_on_each_nm2": {"Si*": 15}}}, "rev-vdW-DF2, if every adsorbate crowds every other": {"50 °C": "no growth of CoSi2, with solid C favoured", "75 to 325 °C": "no growth of CoSi2, with solid SiO2 favoured", "350 to 650 °C": "no growth of CoSi2"}, "rev-vdW-DF2, if a metal atom can join or leave the film with one halogen, as at a kink": {"50 to 75 °C": "no growth of CoSi2, with solid SiC favoured", "100 °C": "no growth of CoSi2, with solid C favoured", "125 to 650 °C": "no growth of CoSi2, with solid SiC favoured"}}, "one_simulated_cycle": {"about": "Cycle 100 of rev-vdW-DF2's simulation at 400 °C, on each nm². Only the largest amounts are given.", "doses": [{"dose": "Co(acac)3", "gases_given_off_less_taken_up": {}, "left_after_its_purge": {"Si*": 16, "O*": 3.8, "C2*": 1.7, "CH2CCC*": 1.3}, "change_in_solids": {}}, {"dose": "SiH3Cl", "gases_given_off_less_taken_up": {}, "left_after_its_purge": {"Si*": 16, "O*": 3.8, "C2*": 1.7, "CH2CCC*": 1.3}, "change_in_solids": {}}]}, "simulated_window_up_to_400_°C": {"rev-vdW-DF2": "none", "r²SCAN+rVV10": "none", "optB88-vdW": "none", "RPBE": "none", "agreement": "No functional has one.", "rev-vdW-DF2, if every adsorbate crowds every other": "none", "rev-vdW-DF2, if a metal atom can join or leave the film with one halogen, as at a kink": "none"}}